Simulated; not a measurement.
{"formula": "Zr2Co3Ge", "space_group": "R-3m", "property": "plasma frequency and Fermi velocity", "method": {"name": "r²SCAN", "program": "The DFT code and BoltzTraP2 26.3.1", "known_error": "In our tests on 28 metals, its plasma frequencies missed the measured ones by 13% in the median and were mostly too high, most of all in the magnets Fe and FeSn, at 1.7 and 2.6 times the measured."}, "notes": ["BoltzTraP2 interpolated the bands from 670 irreducible k-points. The sums over the Fermi surface are at 300 K, without spin–orbit coupling. The plasma frequency is Drude's, unscreened. All electrons are taken to have one mean free path λ, which isn't calculated. Correlations that make electrons heavier are left out.", "The remaining notes are on the crystal's structure and ground state.", "r²SCAN puts the magnetic metals Cr, Fe and Co too low in energy beside many of their compounds, so one that has been made can seem unstable, most of all where that element is among its competing phases."], "caution": "The crystal's structure or ground state is in some doubt; see the notes after the results.", "values": {"plasma_frequency_eV": 3.84, "rms_fermi_velocity_1e5_m_per_s": 3.64, "resistivity_times_mean_free_path_1e-16_ohm_m2": 13.0, "lowest_plasma_frequency_eV": 3.05, "highest_plasma_frequency_eV": 5.07, "resistivity_times_mean_free_path_along_best_axis_1e-16_ohm_m2": 8.2, "resistivity_times_mean_free_path_along_worst_axis_1e-16_ohm_m2": 18.3}, "structure": {"cell": {"a": 5.009, "c": 11.617}, "sites": [["Zr", "6c", 0, 0, 0.3771], ["Co", "9d", 0.5, 0, 0.5], ["Ge", "3a", 0, 0, 0]], "relaxed_in": "r²SCAN", "starting_structure": "a calculated one from the Alexandria database"}, "ground_state": {"method": "r²SCAN", "program": "dft", "energy_above_hull_meV_per_atom": 119, "magnetic_order": "none"}, "notes_on_the_results": {"notes": ["The plasma frequency is 3.05 eV in the ab plane and 5.07 along c, with a root mean square of 3.84. On their own k-mesh, these sums have 0.60 states per eV and atom at the Fermi level.", "The resistivity times λ is 18.3 × 10⁻¹⁶ Ω m² in the ab plane and 8.20 along c, with a harmonic mean of 13.0.", "The remaining notes are on the crystal's structure and ground state.", "Another structure of this formula, one built by analogy with a form of Zr₂Fe₃Ge, in space group P6_3/mmc, lies 24 meV per atom below the crystal."]}, "run_times": {"this_property": ["r²SCAN single point with band energies, 4 runs (6 atoms, 8×8×8 k-mesh): from 9 s (bands at 111 k-points) to 20 s (bands at 320 k-points) on 4 vCPUs (AMD EPYC), summing to 59 s.", "r²SCAN single point with band energies (6 atoms, 8×8×8 k-mesh, bands at 670 k-points): 9 s on 16 vCPUs (AMD EPYC).", "BoltzTraP2, band interpolation and Boltzmann transport, 3 runs (6 atoms, 5 bands): from 5 s (111 irreducible k-points) to 6 s (670 irreducible k-points) on 4 vCPUs (AMD EPYC), summing to 16 s.", "Together these used 7.4 vCPU-minutes."]}}